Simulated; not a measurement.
{"formula": "SnO2", "space_group": "P4_2/mnm", "property": "the band gap in the modified Becke–Johnson potential, a semilocal stand-in for a hybrid", "method": {"name": "the mBJ potential, starting from the crystal as relaxed in r²SCAN", "program": "VASP 6.6.1", "run_in": "mBJ", "in_general": "Tran and Blaha's potential (2009) is made for gaps. It is self-consistent on the ground state's structure and magnetic order, without spin–orbit coupling. In our tests against measured gaps, it erred by 0.2 eV without bias for 29 common s–p semiconductors, where r²SCAN was 0.55 too low. mBJ averaged 0.7 too low for wide-gap insulators, 0.4 for empty d shells and 1.3 for copper(I). Open d shells can be far off. VASP gives the potential and its levels, and our own scripts find the band edges.", "caveats": ["The authors of mBJ fitted its two parameters to the measured band gaps of 23 solids, and this crystal may have been among them."]}, "values": {"band_gap_in_mBJ_in_eV": 3.02, "excess_of_the_least_direct_gap_over_the_band_gap_in_mBJ_in_eV": 0}, "structure": {"cell": {"a": 4.76, "c": 3.201}, "sites": [["Sn", "2a", 0, 0, 0], ["O", "4f", 0.3059, 0.3059, 0]], "relaxed_in": "r²SCAN", "starting_structure": "a measured one from the Crystallography Open Database"}, "notes_on_the_results": {"notes": ["Band gap in mBJ, by VASP, on the structure that r²SCAN gave: 3.02 eV, direct, at Γ.", "The potential's strength c, which follows from the cell's mean of |∇ρ|/ρ, is 1.43. Becke and Johnson's own potential has c = 1.", "Band gap in r²SCAN itself, by our DFT code in the ground state: 1.77 eV, direct, at Γ."]}, "run_times": {"this_calculation": ["VASP, mBJ ground state and band-edge search (6 atoms, 175 k-points): 46 s on 16 vCPUs (AMD EPYC)."]}}